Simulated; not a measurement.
{"formula": "MnAuZn3", "space_group": "Cmcm", "property": "altermagnetism and spin splitting", "method": {"name": "r²SCAN", "program": "dft", "known_error": "Its classing of a given order agreed with a second analysis for all 137 antiferromagnets in our tests, so it is as sure as the calculated order and structure."}, "notes": ["In the calculated order, spins are parallel out to 3.90 Å, and opposed in all of the Mn–Mn pairs at 3.92 Å and in half at 4.88 Å. The real crystal's pattern can be another.", "The values leave out spin–orbit coupling.", "The remaining notes are on the crystal's structure and ground state.", "r²SCAN can give a metal moments that are too large, or that the real one lacks, and can choose the wrong order."], "caution": "The crystal's structure or ground state is in some doubt; see the notes after the results.", "values": {"is_altermagnet": false, "largest_spin_moment_within_a_sphere_μB": 3.96}, "structure": {"cell": {"a": 3.922, "b": 19.417, "c": 3.903}, "sites": [["Mn", "4c", 0, 0.1466, 0.25], ["Au", "4c", 0, 0.3479, 0.25], ["Zn", "4c", 0, 0.5495, 0.25], ["Zn", "4c", 0, 0.7498, 0.25], ["Zn", "4c", 0, 0.9544, 0.25]], "relaxed_in": "r²SCAN", "starting_structure": "a calculated one from the Alexandria database"}, "ground_state": {"method": "r²SCAN", "program": "dft", "energy_above_hull_meV_per_atom": 40, "magnetic_order": "antiferromagnetic"}, "notes_on_the_results": {"notes": ["It isn't an altermagnet, since a translation takes one spin's atoms to the other's, which makes the two spins' bands the same at every k-point. None of the orders that were searched is one.", "The remaining notes are on the crystal's structure and ground state.", "In its magnetic order, a distortion strains the crystal by up to 0.5%, which is averaged out in the structure that is given."]}}